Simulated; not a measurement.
{"formula": "Zr5Ru4Ir", "space_group": "P4/mmm", "property": "electric field gradients and quadrupole couplings", "method": {"name": "r²SCAN", "program": "dft", "known_error": "These runs use's own PAW data, which differ from the ground state's."}, "notes": ["The gradients are for atoms at rest. Vzz is the tensor's principal value of largest size. A coupling is the size of eQVzz/h, for the isotope's tabulated quadrupole moment Q (Stone, IAEA, INDC(NDS)-0833, 2021). A site's number counts its element's sites in the structure's order.", "Spin–orbit coupling is left out, which can move the gradients at and beside Ir. In our tests it moved some heavy elements' by next to nothing, and Bi's in Bi₂Se₃ by over half."], "caution": "Some of these results are doubtful; see the notes after them.", "values": {"sites": {"Zr1": {"Vzz_1e21_V_per_m2": null}, "Zr2": {"Vzz_1e21_V_per_m2": -0.1, "asymmetry": 0.0, "isotope": "91Zr", "quadrupole_coupling_size_MHz": 0.423, "highest_NQR_line_MHz": 0.127}, "Zr3": {"Vzz_1e21_V_per_m2": 1.16, "asymmetry": 0.0, "isotope": "91Zr", "quadrupole_coupling_size_MHz": 4.95, "highest_NQR_line_MHz": 1.49}, "Ru1": {"Vzz_1e21_V_per_m2": -0.46, "asymmetry": 0.0, "isotope": "101Ru", "quadrupole_coupling_size_MHz": 5.17, "highest_NQR_line_MHz": 1.55}, "Ru2": {"Vzz_1e21_V_per_m2": 0.42, "asymmetry": 0.0, "isotope": "101Ru", "quadrupole_coupling_size_MHz": 4.72, "highest_NQR_line_MHz": 1.42}, "Ir": {"Vzz_1e21_V_per_m2": -8.33, "asymmetry": 0.0, "Vzz_axis": "along c", "isotope": "191Ir", "quadrupole_coupling_size_MHz": 164, "highest_NQR_line_MHz": 82.2}}}, "structure": {"cell": {"a": 3.277, "c": 16.215}, "sites": [["Zr", "1a", 0, 0, 0], ["Zr", "2g", 0, 0, 0.1998], ["Zr", "2g", 0, 0, 0.3995], ["Ru", "2h", 0.5, 0.5, 0.1003], ["Ru", "2h", 0.5, 0.5, 0.3007], ["Ir", "1d", 0.5, 0.5, 0.5]], "relaxed_in": "r²SCAN", "starting_structure": "a calculated one from the Alexandria database"}, "ground_state": {"method": "r²SCAN", "program": "dft", "energy_above_hull_meV_per_atom": 22, "magnetic_order": "none"}, "notes_on_the_results": {"notes": ["In 10²¹ V/m², Vzz comes out as +0.01 (asymmetry 0.00) at Zr1. That isn't given as a value, since it changes much with the k-points.", "By Löwdin's projections in the DFT code, Ir's d orbitals hold 8.03 electrons, and dxy + dx²−y² − (dxz + dyz)/2 − dz² is +0.07, with z along the axis of Vzz. These counts move charge from anions to cations, so they compare only between sites with like neighbours, and to about 0.03 electron. A positive imbalance makes Vzz more positive, but uneven p orbitals, which aren't counted, often outweigh it.", "The gradient at Ir is less sure than the known error says.", "At Zr2, Zr3, Ru1 and Ru2, a coarser mesh of k-points may change the gradient by up to a quarter, or by 0.04 × 10²¹ V/m² where it is small."]}, "run_times": {"this_property": ["r²SCAN single point with electric field gradients (10 atoms, 2,352 k-points): 73 s on 4 vCPUs (Intel Xeon).", "r²SCAN single point with electric field gradients on a coarser k-mesh as a check (10 atoms, 1,176 k-points): 1.8 min on 4 vCPUs (Intel Xeon).", "r²SCAN single point (10 atoms, 484 k-points): 24 s on 4 vCPUs (AMD EPYC).", "Together these used 13 vCPU-minutes."]}}